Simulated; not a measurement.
{"formula": "Ba2Ca2Sb2O", "space_group": "I4/mmm", "property": "infrared spectrum", "method": {"name": "r²SCAN+rVV10, from the harmonic vibrations at Γ and the Born charges, with the response to a field in r²SCAN", "program": "dft", "known_error": "In our tests of r²SCAN on 200 measured infrared and Raman lines of 41 crystals, half of the frequencies were within 1.6% and nine in ten within 7%, soft ones worst, but no intensity was compared with a measurement."}, "notes": ["By symmetry, the optical modes are 2A1g + 2Eg, seen in Raman spectra alone; 3A2u + 4Eu, seen in infrared spectra alone; and B2u, seen in neither.", "Only a few kinds of bond are examined in naming a mode's motion, so it may also stretch others.", "The lines are at their harmonic, transverse frequencies. Stability away from Γ wasn't calculated. Intensities are areas, averaged over directions and for a mole of the formula as it's written. A relative one has the largest as 100, and is null where symmetry forbids the line. Brackets give the direction of the field that is absorbed. Only the main shares of the kinetic energy are given.", "The values leave out spin–orbit coupling.", "The remaining notes are on the crystal's structure and ground state.", "Without spin–orbit coupling, a narrow gap in r²SCAN+rVV10 of a compound of Sb, Te, Hg or Tl can be too wide as well as too narrow.", "With spin–orbit coupling a gap in r²SCAN+rVV10 is usually too narrow, so it needn't be nearer the real one than the gap without."], "structure": {"cell": {"a": 4.881, "c": 17.634}, "sites": [["Ba", "4e", 0, 0, 0.1651], ["Ca", "4c", 0, 0.5, 0], ["Sb", "4e", 0, 0, 0.3732], ["O", "2a", 0, 0, 0]], "relaxed_in": "r²SCAN+rVV10", "starting_structure": "a calculated one, made by putting other elements into a structure from the Materials Project or the Crystallography Open Database and relaxing it with the learned potential PET-OMat"}, "values": {"infrared_active_lines": 7, "strongest_line_cm-1": 260, "its_intensity_km_per_mol": 1355, "total_intensity_km_per_mol": 3330, "highest_polar_longitudinal_frequency_cm-1": 333, "lines": [{"frequency_cm-1": 62, "symmetry": "Eg", "relative_intensity": null, "raman_active": true, "kinetic_energy": "Ba 58%, Sb 42%"}, {"frequency_cm-1": 81, "symmetry": "A2u (∥ c)", "relative_intensity": 23, "raman_active": false, "kinetic_energy": "Ba 52%, Sb 39%"}, {"frequency_cm-1": 91, "symmetry": "A1g", "relative_intensity": null, "raman_active": true, "kinetic_energy": "Ba 95%"}, {"frequency_cm-1": 101, "symmetry": "Eu (⊥ c)", "relative_intensity": 21, "raman_active": false, "kinetic_energy": "Ba 55%, Sb 31%"}, {"frequency_cm-1": 113, "symmetry": "A1g", "relative_intensity": null, "raman_active": true, "kinetic_energy": "Sb 95%"}, {"frequency_cm-1": 114, "symmetry": "Eg", "relative_intensity": null, "raman_active": true, "kinetic_energy": "Sb 58%, Ba 42%"}, {"frequency_cm-1": 129, "symmetry": "Eu (⊥ c)", "relative_intensity": 49, "raman_active": false, "kinetic_energy": "Ca 71%, Sb 28%"}, {"frequency_cm-1": 154, "symmetry": "A2u (∥ c)", "relative_intensity": 0, "raman_active": false, "kinetic_energy": "Ca 45%, O 33%, Sb 21%"}, {"frequency_cm-1": 159, "symmetry": "B2u", "relative_intensity": null, "raman_active": false, "kinetic_energy": "Ca 100%"}, {"frequency_cm-1": 205, "symmetry": "Eu (⊥ c)", "relative_intensity": 9, "raman_active": false, "kinetic_energy": "Ca 79%, O 19%", "motion": "stretches Ca–O"}, {"frequency_cm-1": 260, "symmetry": "Eu (⊥ c)", "relative_intensity": 100, "raman_active": false, "kinetic_energy": "O 76%, Ca 23%", "motion": "stretches Ca–O"}, {"frequency_cm-1": 295, "symmetry": "A2u (∥ c)", "relative_intensity": 44, "raman_active": false, "kinetic_energy": "O 58%, Ca 40%"}]}, "ground_state": {"method": "r²SCAN+rVV10", "program": "dft", "energy_above_hull_meV_per_atom": 0, "magnetic_order": "none"}, "notes_on_the_results": {"notes": ["The Born charges, as means over directions and each element's atoms, are 2.60 for Ba, 2.23 for Ca, −3.28 for Sb and −3.11 for O."]}, "run_times": {"this_property": ["r²SCAN+rVV10 finite-difference Γ-point phonons with their ground state (7 atoms, 243 k-points): 40 s on 16 vCPUs (AMD EPYC).", "r²SCAN DFPT permittivity and Born charges with their ground state (7 atoms, 243 k-points, further k-points of its own for the field's response): 36 s on 16 vCPUs (AMD EPYC).", "Together these used 20 vCPU-minutes."]}}